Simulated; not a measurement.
{"formula": "ThOS", "space_group": "P4/nmm", "property": "relaxed structure and ground state", "method": {"name": "r²SCAN+D4", "program": "dft", "in_general": "The crystal is relaxed with density functional theory in a plane-wave PAW code, using r²SCAN+D4, with spin. That is r²SCAN, a meta-GGA functional, with the D4 correction for dispersion forces. DFT starts from a learned potential's guess (PET-MAD or PET-OMat) where that lies near the starting structure, and from the starting structure too where the guess goes far. A few collinear magnetic orders are tried wherever a moment survives, and the relaxation keeps the starting symmetry unless such an order lowers it. All this is at 0 K, for perfectly ordered crystals, without zero-point energy, spin–orbit coupling or a Hubbard U. D4 adds an attraction between pairs of atoms, whose strength goes by their elements, their numbers of neighbours and their estimated charges, and a term for triples. For many elements the pairs' strength can change abruptly with the number of neighbours, which put steps of up to 40 meV per atom in the energies of their measured crystals as we scaled the cells. Such steps turned up with Be, Na, Mg, K, Ca, Cr, Mn, Fe, Co, Ni, Rb, Sr, Tc, Ru, Pd, In, Sn, Cs, Ba, Eu, Re, Os, Tl and Pb, though seldom with some of them. Smaller ones, of up to about 7 meV per atom, also turned up with some of the other elements, most often Mo and W."}, "notes": ["Thorium has no stable isotope, so this crystal is radioactive."], "structure": {"origin_choice": 2, "cell": {"a": 3.968, "c": 6.749}, "sites": [["Th", "2c", 0.25, 0.25, 0.1999], ["O", "2a", 0.75, 0.25, 0], ["S", "2c", 0.25, 0.25, 0.6392]], "relaxed_in": "r²SCAN+D4", "starting_structure": "a measured one from the Crystallography Open Database", "before_relaxation": {"space_group": "P4/nmm", "origin_choice": 2, "cell": {"a": 3.958, "c": 6.747}, "sites": [["Th", "2c", 0.25, 0.25, 0.2008], ["O", "2a", 0.75, 0.25, 0], ["S", "2c", 0.25, 0.25, 0.6383]]}}, "values": {"volume_Å3_per_atom": 17.71, "density_g_per_cm3": 8.75, "formation_energy_eV_per_atom": -3.406, "band_gap_eV": 1.5, "least_direct_gap_eV": 1.5, "magnetic_order": "none"}, "measured": ["Measured at 100 K: a = 3.958 Å and c = 6.747 Å (Koscielski et al., Inorganic Chemistry, 2012; COD 4329799). The relaxed volume is 0.5% larger. In the measured cell, the relaxed fractional coordinates put every atom within 0.01 Å of its measured place."], "notes_on_the_results": {"notes": ["Relaxed ThOS: space group P4/nmm, 6 atoms in the primitive cell, 17.71 Å³ per atom, 8.75 g/cm³", "Neighbours: Th has 4 O at 2.40 Å and 5 S (1 at 2.96 and 4 at 3.01 Å) [1 more S at 3.78 Å]. O has 4 Th at 2.40 Å. S has 5 Th (1 at 2.96 and 4 at 3.01 Å). The shortest Th–Th distance is 3.89 Å.", "Formation energy: −3.406 eV per atom, from fcc Th (space group Fm-3m), O₂ molecules and orthorhombic S₈ (space group Fddd).", "Magnetism: no moments survive from a start with parallel spins.", "Band gap (r²SCAN+D4): 1.50 eV, direct, at Γ."]}, "run_times": {"this_calculation": ["r²SCAN+D4 single point, 2 runs (6 atoms): 7 s (384 k-points) and 18 s (96 k-points, spin-polarised) on 4 vCPUs.", "r²SCAN+D4 relaxation (6 atoms, 96 k-points, 7 steps): 13 s on 4 vCPUs (AMD EPYC).", "r²SCAN+D4 single point with band energies, 2 runs (6 atoms, 96 k-points): 7 s (bands at 3 k-points) and 10 s (bands at 78 k-points) on 4 vCPUs.", "Together these used 3.7 vCPU-minutes."]}}